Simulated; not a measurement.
{"formula": "BaPtAuAl5", "space_group": "Imm2", "property": "electric field gradients and quadrupole couplings", "method": {"name": "r²SCAN", "program": "dft", "known_error": "These runs use's own PAW data, which differ from the ground state's."}, "notes": ["The gradients are for atoms at rest. Vzz is the tensor's principal value of largest size. A coupling is the size of eQVzz/h, for the isotope's tabulated quadrupole moment Q (Stone, IAEA, INDC(NDS)-0833, 2021). A site's number counts its element's sites in the structure's order.", "Spin–orbit coupling is left out, which can move the gradients at and beside Pt and Au. In our tests it moved some heavy elements' by next to nothing, and Bi's in Bi₂Se₃ by over half.", "At Ba, Pt, Al1, Al2 and Al3, a coarser mesh of k-points may change the gradient by up to a quarter, or by 0.04 × 10²¹ V/m² where it is small.", "We haven't compared a gradient at Pt with measurement, so the known error doesn't cover it."], "caution": "Some of these results are doubtful; see the notes after them.", "values": {"sites": {"Ba": {"Vzz_1e21_V_per_m2": 12.4, "asymmetry": 0.22, "isotope": "137Ba", "quadrupole_coupling_size_MHz": 70.8, "highest_NQR_line_MHz": 35.7}, "Pt": {"Vzz_1e21_V_per_m2": 2.83, "asymmetry": 0.11}, "Au": {"Vzz_1e21_V_per_m2": -2.27, "asymmetry": 0.29, "Vzz_axis": "along b", "isotope": "197Au", "quadrupole_coupling_size_MHz": 30.0, "highest_NQR_line_MHz": 15.2}, "Al1": {"Vzz_1e21_V_per_m2": -5.21, "asymmetry": 0.09, "isotope": "27Al", "quadrupole_coupling_size_MHz": 18.5, "highest_NQR_line_MHz": 5.53}, "Al2": {"Vzz_1e21_V_per_m2": 2.11, "asymmetry": 0.57, "isotope": "27Al", "quadrupole_coupling_size_MHz": 7.49, "highest_NQR_line_MHz": 2.13}, "Al3": {"Vzz_1e21_V_per_m2": -2.06, "asymmetry": 0.28, "isotope": "27Al", "quadrupole_coupling_size_MHz": 7.3, "highest_NQR_line_MHz": 2.16}}}, "structure": {"cell": {"a": 4.229, "b": 7.369, "c": 10.335}, "sites": [["Ba", "2a", 0, 0, 0], ["Pt", "2b", 0, 0.5, 0.2303], ["Au", "2b", 0, 0.5, 0.7628], ["Al", "2b", 0, 0.5, 0], ["Al", "4d", 0, 0.1826, 0.6576], ["Al", "4d", 0, 0.1933, 0.3441]], "relaxed_in": "r²SCAN", "starting_structure": "a calculated one from the Open Quantum Materials Database"}, "ground_state": {"method": "r²SCAN", "program": "dft", "energy_above_hull_meV_per_atom": 0, "magnetic_order": "none"}, "notes_on_the_results": {"notes": ["At Au, a coarser mesh of k-points changes the gradient by 8%.", "By Löwdin's projections in the DFT code, Au's d orbitals hold 9.50 electrons, and dxy + dx²−y² − (dxz + dyz)/2 − dz² is +0.02, with z along the axis of Vzz. These counts move charge from anions to cations, so they compare only between sites with like neighbours, and to about 0.03 electron. A positive imbalance makes Vzz more positive, but uneven p orbitals, which aren't counted, often outweigh it.", "The gradient at Pt is what is left of large parts that cancel.", "The gradient at Au is less sure than the known error says. Those of linear gold(I) were 11 to 38% too small, and those of square-planar gold(III) up to 1.9 mm/s off, most of all where the measured one is near zero."]}, "run_times": {"this_property": ["r²SCAN single point with electric field gradients (8 atoms, 2,400 k-points): 97 s on 4 vCPUs (Intel Xeon).", "r²SCAN single point with electric field gradients on a coarser k-mesh as a check (8 atoms, 1,215 k-points): 83 s on 4 vCPUs (Intel Xeon).", "r²SCAN single point (8 atoms, 540 k-points): 21 s on 4 vCPUs (AMD EPYC).", "Together these used 13 vCPU-minutes."]}}